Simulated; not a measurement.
{"formula": "CsMnIn2Cl5", "space_group": "I4/mcm", "property": "magnetic ordering temperature, exchange couplings and magnons", "method": {"name": "r²SCAN+U+rVV10 (U = 1.7 eV on Mn) fit to collinear orders' energies, with a classical Monte Carlo", "program": "The DFT code and UppASD 6.0.2", "known_error": "On oxides and fluorides with a U it was mostly too low, and came within a quarter of the measured ordering temperature for 7 of 9 in our first test but only 1 of 11 in a second, where it gave 0.1 to 2 times the measured one, and it was far too high for a ferromagnetic iodide."}, "notes": ["The couplings are from the energies of collinear orders, with the relaxed crystal held. 10 runs were made, in cells of up to 36 atoms. The k-meshes have 8 to 16 points.", "The magnons are from linear spin-wave theory without anisotropy.", "The Curie–Weiss temperature is much rougher than an ordering temperature, and can have the wrong sign where couplings compete.", "A coupling's neighbours are the number of such pairs that an atom of its first site has, on average.", "With the same couplings, quantum spins S would have mean-field and Curie–Weiss temperatures (S + 1)/S times as large as these classical ones.", "With a U the couplings and magnons may still be too strong. Classical spins order too low, which can hide that in the temperature.", "The remaining notes are on the crystal's structure and ground state.", "In our tests on five chlorides and bromides, the gap in r²SCAN with a U was up to 1.5 eV too narrow.", "r²SCAN+U+rVV10 can choose the wrong magnetic order, or give one to a crystal that really has none."], "structure": {"cell": {"a": 8.435, "c": 14.776}, "sites": [["Cs", "4a", 0, 0, 0.25], ["Mn", "4b", 0, 0.5, 0.25], ["In", "8h", 0.1647, 0.6647, 0], ["Cl", "4c", 0, 0, 0], ["Cl", "16l", 0.1548, 0.6548, 0.3499]], "relaxed_in": "r²SCAN+U+rVV10 (U = 1.7 eV on Mn)", "starting_structure": "a calculated one from the Alexandria database"}, "values": {"neel_temperature_K": 3.9, "mean_field_temperature_K": 5.4, "curie_weiss_temperature_K": -5.4, "model_keeps_the_order": true, "magnon_bandwidth_meV": 0.56, "fastest_magnon_speed_km_per_s": 0.37, "slowest_magnon_speed_km_per_s": 0.29, "mean_spins_with_what_they_induce_μB": {"Mn": 5.0}, "chief_couplings": [{"pair": "Mn–Mn", "distance_Å": 5.96, "neighbours": 4, "spins": "opposed", "J_meV": -0.23}, {"pair": "Mn–Mn", "distance_Å": 7.39, "neighbours": 2, "spins": "opposed", "J_meV": -0.24}]}, "ground_state": {"method": "r²SCAN+U+rVV10", "program": "dft", "energy_above_hull_meV_per_atom": 53, "magnetic_order": "antiferromagnetic"}, "notes_on_the_results": {"notes": ["They are fitted to E = −Σ J e·e over pairs of unit vectors, so a positive J favours parallel spins. There are 3 couplings, out to 8.4 Å, which take in those of longer bonds. Of the couplings, 1 is too small to tell from none, and taken as none. The fit misses the energies by 0.01 meV per spin, where those energies span 1.4 meV per spin.", "All of one atom's couplings add up to: Mn +1.41 meV. In such a sum each counts as positive where it favours this order. In the model, parallel spins lie 1.4 meV per spin above this order, with the structure held.", "In the model this order is stable against every small turn, so no spiral, canting or other order lies lower."]}, "run_times": {"this_property": ["r²SCAN+U+rVV10 single point, 2 runs (18 atoms, 16 k-points, spin-polarised): 19 to 24 s each on 4 vCPUs (Intel Xeon).", "r²SCAN+U+rVV10 single point, 8 runs (36 atoms, spin-polarised): from 11 s to 26 s (both of those: 8 k-points) on 16 vCPUs (Intel Xeon), summing to 2.4 min.", "UppASD, classical Heisenberg Monte Carlo temperature scan with the model's ground state and spin waves (2 spins and 6 couplings per cell, supercells of some thousands of spins): 19 s on 16 vCPUs (AMD EPYC).", "Together these used 46 vCPU-minutes."]}}